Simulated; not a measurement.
{"formula": "SnGe", "space_group": "P6_3mc", "property": "orbital make-up of the electronic states", "method": {"name": "r²SCAN, with Löwdin's projections of the states", "program": "our DFT code", "known_error": "In our tests on 61 crystals, our DFT code and VASP agreed within 0.05 eV on a centre and 1 point on a share nine times in ten, but another choice of orbitals often changes a share by 10 to 60% of itself, and typically moves a centre by 0.1 eV, or by 0.3 for an early metal's d and 0.7 for a metal's p."}, "notes": ["Our DFT code projects the states on free atoms' orbitals, made orthogonal by Löwdin's method, and our own script averages over energy, so counts and shares are approximate.", "A shell's centre is the mean energy of the middle 80% of its filled states, over all its element's atoms, and its marks are the means around their 10% and 90% points. Its count includes its share of the bonds, so a formally empty shell has one too.", "Energies are from the Fermi level, and states are counted down to −17 eV. A shell may have gaps between its marks, so its centre is a mean and needn't be a level. Weight in a distant band can pull a mark far out, and the centre too.", "Densities of states are of both spins, and are converged to about 5%, except beside narrow peaks and in dips. Those at the Fermi level are averaged over about 0.1 eV, so beside a steep edge they take in its tail.", "The rest of the states lies in shells that aren't named, such as most elements' outer s, or in no orbital, as between the atoms.", "These states are calculated without spin–orbit coupling, which would split Sn 5p.", "The remaining notes are on the crystal's structure and ground state.", "r²SCAN puts grey tin, the reference for Sn, about 0.1 eV per atom too far below white tin, the metal (against the real difference in Mehl et al., arXiv:2010.07168). So a metal's formation energy can be about 0.1 eV too high for each Sn atom, as our fit to measured intermetallics also finds, with a wide scatter. That changes its energy above the hull only where elemental Sn is a competing phase."], "caution": "The crystal's structure or ground state is in some doubt; see the notes after the results.", "values": {"filled_shells": {"Sn 5s": {"electrons_per_atom": 1.3, "centre_eV": -8.12, "lower_mark_eV": -11.1, "upper_mark_eV": -4.7}, "Sn 5p": {"electrons_per_atom": 2.4, "centre_eV": -3.66, "lower_mark_eV": -9.4, "upper_mark_eV": -1.5}, "Ge 4s": {"electrons_per_atom": 1.4, "centre_eV": -9.16, "lower_mark_eV": -11.1, "upper_mark_eV": -5.1}, "Ge 4p": {"electrons_per_atom": 2.9, "centre_eV": -3.33, "lower_mark_eV": -7.7, "upper_mark_eV": -1.4}}, "states_at_the_fermi_level_per_eV_per_atom": 0.01, "mean_states_per_eV_per_atom_in_ranges_from_the_fermi_level": {"−1.5 to 0 eV": 0.19, "−0.3 to 0 eV": 0.031, "0 to 0.3 eV": 0.006, "0 to 1.5 eV": 0.33}, "shares_at_the_fermi_level_percent": {"Ge 4p": 56, "Sn 5p": 31, "Sn 5s": 6, "Ge 4s": 6, "the rest": 2}, "states_at_the_fermi_level_per_eV_per_atom_of_its_element": {"Sn 5s": 0.001, "Sn 5p": 0.006, "Ge 4s": 0.001, "Ge 4p": 0.012}}, "structure": {"cell": {"a": 4.318, "c": 7.121}, "sites": [["Sn", "2b", "1/3", "2/3", 0], ["Ge", "2b", "1/3", "2/3", 0.3742]], "relaxed_in": "r²SCAN", "starting_structure": "a calculated one from the Alexandria database"}, "ground_state": {"method": "r²SCAN", "program": "our DFT code", "energy_above_hull_meV_per_atom": 46, "magnetic_order": "none"}, "notes_on_the_results": {"notes": ["Within 1.5 eV of the Fermi level the density of states, per eV and atom and averaged over about 0.1 eV, is highest (0.69) at +1.30 eV. Within 1.5 eV of the Fermi level it is lowest (0.004) at +0.05 eV.", "The remaining notes are on the crystal's structure and ground state.", "Another structure of this formula, one built by analogy with a form of GeSi, in space group F-43m, lies 16 meV per atom below the crystal.", "The ground state's bands, in r²SCAN, touch or overlap only slightly, and that functional can close a real gap."]}, "run_times": {"this_property": ["Our DFT code, r²SCAN single point with density of states (4 atoms, 500 k-points, 2,916-point k-mesh for the density of states): 30 s on 4 vCPUs (AMD EPYC)."]}}